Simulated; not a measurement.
{"formula": "CsBa2Cr2F11", "space_group": "I4/mmm", "property": "refractive index and optical absorption", "method": {"name": "r²SCAN+U by independent particles, moved to HSE06's gap, without excitons, local fields, phonons or spin–orbit coupling", "program": "dft", "known_error": "We have no test on magnets, and in our tests on 54 other crystals with direct gaps over 1.2 eV, it missed the refractive index measured below the gap by 3% on average."}, "notes": ["In a magnet one shift for all transitions is crude, and those within an ion's own shell, which colour many such crystals, are missing.", "The onsets share the error of HSE06's gap. In our tests on 44 magnetic insulators of 3d metals, HSE06 missed the measured gap, mostly an edge of absorption, by 0.7 eV on average, and was usually too wide.", "Coordinates of k are in the reciprocal axes of the conventional cell.", "The remaining notes are on the crystal's structure and ground state.", "In our tests on five chlorides and bromides, the gap in r²SCAN with a U was up to 1.5 eV too narrow. We have tested no fluoride, whose gap may be several eV too narrow.", "r²SCAN+U can choose the wrong magnetic order, or give one to a crystal that really has none."], "values": {"refractive_index_at_long_wavelengths": 1.5, "electronic_permittivity": 2.26, "refractive_index_at_589_nm": 1.51, "birefringence_at_long_wavelengths": 0.006, "birefringence_at_589_nm": 0.006, "abbe_number": 79, "onset_of_direct_absorption_at_1_per_μm_eV": 6.88, "onset_above_band_gap_eV": 0.99, "onset_of_direct_absorption_at_10_per_μm_eV": 6.91, "direct_absorption_at_589_nm_per_μm": 0, "efficiency_of_an_ideal_solar_cell_0.5_μm_thick_by_direct_absorption_percent": 0.0}, "structure": {"cell": {"a": 6.022, "c": 15.205}, "sites": [["Cs", "2a", 0, 0, 0], ["Ba", "4d", 0, 0.5, 0.25], ["Cr", "4e", 0, 0, 0.3736], ["F", "2b", 0, 0, 0.5], ["F", "4e", 0, 0, 0.2486], ["F", "16m", 0.2238, 0.2238, 0.3654]], "relaxed_in": "r²SCAN+U (U = 1 eV on Cr)", "starting_structure": "a measured one from the Crystallography Open Database"}, "ground_state": {"method": "r²SCAN+U", "program": "dft", "energy_above_hull_meV_per_atom": 0, "magnetic_order": "antiferromagnetic"}, "notes_on_the_results": {"notes": ["Every transition is moved up by 1.78 eV, which makes the least direct gap 5.93 eV, as in HSE06. The band gap in HSE06 is 5.89 eV, and without phonons nothing is absorbed between the two.", "The transition across r²SCAN+U's least direct gap, at the zone-boundary point k = (0, 0, 1), is forbidden or nearly so: its Kane energy 2|p|²/m is under 0.01 eV. No transition at that point up to 3.0 eV higher has a mean Kane energy of 1 eV.", "Direct absorption that is under 1 per μm, but can still matter in a thick piece, begins at the least direct gap of 5.93 eV.", "The polarisations' onsets lie close together: their spread, from where one reaches 1 per μm to where all do, is 0.05 eV.", "Up to 13 eV, the mean ε₂, smoothed, has peaks of 0.26 at 6.9 eV, 1.3 at 8.7 eV, 2.5 at 9.8 eV and 1.9 at 11.6 eV."]}, "run_times": {"this_property": ["HSE06 single point with band energies (16 atoms, 3×3×3 k-mesh, bands at 5 k-points, spin-polarised): 62 s on 16 vCPUs (AMD EPYC).", "r²SCAN+U single point with independent-particle optics, 2 runs (16 atoms, 147 k-points, spin-polarised): 1.7 min (1 k-point for the optics, 51 empty bands) and 15 min (76 empty bands) on 4 vCPUs (AMD EPYC).", "Together these used 82 vCPU-minutes."]}}